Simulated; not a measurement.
{"formula": "CuAsTeO6", "space_group": "P-31c", "property": "orbital make-up of the electronic states", "method": {"name": "r²SCAN+U (U = 3 eV on Cu), with Löwdin's projections of the states", "program": "our DFT code", "known_error": "In our tests on eleven compounds of Cr to Ni, VASP's U, which acts on other orbitals than our DFT code's, gave the d states 1 to 9 points more of the valence edge, in one made the lowest empty state another band's, and moved the d states' centre up by up to 0.4 eV and the anion's p down by up to 0.6 in the five where those were compared, while another choice of orbitals often changes a share by 10 to 60% of itself."}, "notes": ["Our DFT code projects the states on free atoms' orbitals, made orthogonal by Löwdin's method, and our own script averages over energy, so counts and shares are approximate.", "A shell's centre is the mean energy of the middle 80% of its filled states, over all its element's atoms, and its marks are the means around their 10% and 90% points. Its count includes its share of the bonds, so a formally empty shell has one too.", "What a shell has below the lowest energy that is counted, as in the 2s bands of N, O and F, is left out, so its count can be short.", "Energies are from the Fermi level, and states are counted down to −12 eV, or −17 for As 4s and Te 5s. A shell may have gaps between its marks, so its centre is a mean and needn't be a level. Weight in a distant band can pull a mark far out, and the centre too.", "The U lowers the filled states of the shell that it acts on and raises the empty ones, so these figures depend on its size.", "Densities of states are of both spins, and are converged to about 5%, except beside narrow peaks and in dips. Those at the Fermi level are averaged over about 0.1 eV, so beside a steep edge they take in its tail.", "The rest of the states lies in shells that aren't named, such as most elements' outer s, or in no orbital, as between the atoms. Most metals' empty p shells aren't projected on, so their neighbours' counts and shares take in part of that weight.", "These states are calculated without spin–orbit coupling, which would split Te 5p."], "caution": "Some of these results are doubtful; see the notes after them.", "structure": {"cell": {"a": 4.997, "c": 9.517}, "sites": [["Cu", "2b", 0, 0, 0], ["As", "2c", "1/3", "2/3", 0.25], ["Te", "2d", "2/3", "1/3", 0.25], ["O", "12i", 0.0139, 0.376, 0.1401]], "relaxed_in": "r²SCAN+U (U = 3 eV on Cu)", "starting_structure": "a calculated one from the Alexandria database"}, "values": {"filled_shells": {"Cu 3d": {"electrons_per_atom": 9.9, "centre_eV": -0.73, "lower_mark_eV": -2.0, "upper_mark_eV": -0.2}, "As 4s": {"electrons_per_atom": 0.7, "centre_eV": -11.99, "lower_mark_eV": -13.8, "upper_mark_eV": -9.4}, "As 4p": {"electrons_per_atom": 1.2, "centre_eV": -7.83, "lower_mark_eV": -9.0, "upper_mark_eV": -5.9}, "Te 5s": {"electrons_per_atom": 0.8, "centre_eV": -12.2, "lower_mark_eV": -13.9, "upper_mark_eV": -8.9}, "Te 5p": {"electrons_per_atom": 1.3, "centre_eV": -7.82, "lower_mark_eV": -9.1, "upper_mark_eV": -5.5}, "O 2p": {"electrons_per_atom": 4.8, "centre_eV": -5.04, "lower_mark_eV": -8.4, "upper_mark_eV": -3.1}}, "states_at_the_fermi_level_per_eV_per_atom": 0.029, "mean_states_per_eV_per_atom_in_ranges_from_the_fermi_level": {"−1.5 to 0 eV": 0.74, "−0.3 to 0 eV": 0.9, "0 to 0.3 eV": 0.006, "0 to 1.5 eV": 0.03}, "shares_at_the_fermi_level_percent": {"Cu 3d": 82, "O 2p": 15, "the rest": 2}, "states_at_the_fermi_level_per_eV_per_atom_of_its_element": {"Cu 3d": 0.21, "As 4s": 0.0, "As 4p": 0.0, "Te 5s": 0.0, "Te 5p": 0.0, "O 2p": 0.007}}, "ground_state": {"method": "r²SCAN+U", "program": "our DFT code", "energy_above_hull_meV_per_atom": 91, "magnetic_order": "none"}, "notes_on_the_results": {"notes": ["Averaged over about 0.1 eV, the curve that gives the ranges' means has 0.377 at its own Fermi level, so the figures at the Fermi level depend much on how the states are smeared and sampled.", "Within 1.5 eV of the Fermi level the density of states, per eV and atom and averaged over about 0.1 eV, is highest (2.33) at −0.95 eV. It stays above half of that from −1.08 to −0.78 eV. Unaveraged, it is under 0.002, as in a gap or a very light band, from about −2.91 to −1.11 eV.", "The remaining notes are on the crystal's structure and ground state.", "The crystal comes out as a metal with its U, which suits insulators: a U favours moments, and an order of charges or orbitals that would open a gap can be missed."]}, "run_times": {"this_property": ["Our DFT code, r²SCAN+U single point with density of states (18 atoms, 256 k-points, 1,575-point k-mesh for the density of states): 25 s on 16 vCPUs (AMD EPYC)."]}}